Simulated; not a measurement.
{"formula": "VTe2", "space_group": "C2/m", "property": "phonon-limited electrical resistivity", "method": {"name": "An attempt at harmonic phonons and their coupling to each spin's electrons by linear response in PBEsol, without spin–orbit coupling", "program": "dft", "known_error": "It leaves out magnons and disorder of the spins, and in our tests it gave 0.24 to 0.79 times the measured resistivities of seven magnets that are ordered at 300 K, and Fe's current a polarisation of 21%, against 77% measured in a film (arXiv:2412.20531)."}, "notes": ["It's in PBEsol since the DFT code's linear response in r²SCAN doesn't take magnets.", "The remaining notes are on the crystal's structure and ground state.", "r²SCAN+rVV10 can give a metal moments that are too large, or that the real one lacks, and can choose the wrong order.", "r²SCAN's large moments on V made several metals' volumes over 5% too large in our tests."], "caution": "Some of these results are doubtful; see the notes after them.", "values": {"resistivity_300K_microohm_cm": null}, "structure": {"cell": {"a": 6.256, "b": 3.823, "c": 6.493, "beta": 90.73}, "sites": [["V", "2a", 0, 0, 0], ["Te", "4i", 0.3335, 0, 0.7443]], "relaxed_in": "r²SCAN+rVV10", "starting_structure": "a calculated one from the Materials Project"}, "ground_state": {"method": "r²SCAN+rVV10", "program": "dft", "energy_above_hull_meV_per_atom": 99, "magnetic_order": "ferromagnetic", "kind_of_order_is_decided_in_this_method": false}, "notes_on_the_results": {"notes": ["No value is given. PBEsol loses or turns 63% of its moments, so the response would be of another state than the ground state's. Either state may be the real one.", "Its moments change by 37% with the smearing and k-points of the linear response, so they are too fragile for it.", "The run wasn't on the structure given, but on the one to which it relaxes again in PBEsol without dispersion forces.", "The remaining notes are on the crystal's structure and ground state.", "The crystal's relaxation began in space group P-3m1 with 3 atoms in the primitive cell, and didn't keep that symmetry.", "The crystal lies 99 meV per atom above another structure of this formula, one built by analogy with a form of MnTe₂, in space group Pa-3.", "The magnetic order is undecided, since the lowest states are too close to rank with confidence."]}, "run_times": {"this_property": ["PBEsol single point (3 atoms, 120 k-points, spin-polarised): 5 s on 4 vCPUs (AMD EPYC).", "PBEsol relaxation, 2 runs (3 atoms, spin-polarised): 18 s (500 k-points, 9 steps) and 25 s (540 k-points, 5 steps) on 4 vCPUs (AMD EPYC).", "PBEsol relaxation (3 atoms, 3,072 k-points, spin-polarised, 6 steps): 26 s on 16 vCPUs (AMD EPYC).", "PBEsol DFPT electron–phonon coupling with its ground state and Boltzmann resistivity, stopped early after an imaginary phonon (3 atoms, 648 k-points, 24-point q-mesh, spin-polarised): 12 min on 60 vCPUs (Intel Xeon).", "Together these used 12 vCPU-hours."]}}